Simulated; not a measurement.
{"formula": "SmInSnBr6", "space_group": "P312", "property": "effective masses", "method": {"name": "r²SCAN+rVV10 without spin–orbit coupling or phonons, as the bare bands' conductivity masses, averaged over each edge's carriers at 300 K", "program": "Our DFT code and BoltzTraP2 26.3.1", "known_error": "We have no test with 4f electrons in the core, and in our tests against HSE06 with spin–orbit coupling, r²SCAN's mean masses were 8% off for the electrons of 12 semiconductors and 13% off for the holes of nine, which were mostly too light."}, "notes": ["A carrier's mass is the harmonic mean over directions.", "The distance to the next band is the least at one k-point, among the states within 0.1 eV of the edge.", "Spin–orbit coupling on its heavy atoms can change the masses markedly.", "Real 4f levels, which are left out, can lie within the gap, and then take the place of a band edge.", "Coordinates of k are in the reciprocal axes of the conventional cell.", "The remaining notes are on the crystal's structure and ground state.", "Sm is calculated as trivalent, with its 4f electrons held in the core, so their moment and levels are left out. Its PAW file is pslibrary's, regenerated with an added f projector that was set by agreement with VASP.", "Sm's empty 4f level may really lie below the conduction band, and narrow the gap.", "The gap in r²SCAN+rVV10 is usually too narrow, unless a real 4f level lies inside it.", "With spin–orbit coupling a gap in r²SCAN+rVV10 is usually too narrow, so it needn't be nearer the real one than the gap without.", "The ground state's values with spin–orbit coupling are our DFT code's without it, plus the changes that VASP finds in r²SCAN, since our DFT code can't add it with our PAW files that hold 4f electrons in the core."], "caution": "The crystal's structure or ground state is in some doubt; see the notes after the results.", "structure": {"cell": {"a": 7.524, "c": 6.731}, "sites": [["Sm", "1a", 0, 0, 0], ["In", "1d", "1/3", "2/3", 0.5], ["Sn", "1e", "2/3", "1/3", 0], ["Br", "6l", 0.3226, 0.0261, 0.2447]], "relaxed_in": "r²SCAN+rVV10", "starting_structure": "a calculated one from the Alexandria database"}, "values": {"electron_mass_mₑ": 2.0, "electron_masses_by_direction_mₑ": {"in the ab plane": 2.5, "along c": 1.5}, "electron_density_of_states_mass_mₑ": 6.3, "effective_density_of_conduction_states_at_300_K_per_cm3": 4e+20, "conduction_bottom_at": "near k = (0.36, 0.28, 0.03)", "distance_to_the_next_conduction_band_eV": 0.0, "hole_mass_mₑ": 1.2, "hole_masses_by_direction_mₑ": {"in the ab plane": 0.93, "along c": 2.6}, "hole_density_of_states_mass_mₑ": 1.4, "effective_density_of_valence_states_at_300_K_per_cm3": 4.1e+19, "valence_top_at": "Γ", "distance_to_the_next_valence_band_eV": 1.1}, "ground_state": {"method": "r²SCAN+rVV10", "program": "our DFT code", "energy_above_hull_meV_per_atom": 56, "magnetic_order_without_4f_moments": "none"}, "notes_on_the_results": {"notes": ["The remaining notes are on the crystal's structure and ground state.", "The ground state's band edges weren't searched for again with spin–orbit coupling, so its gap with that may be too wide."]}, "run_times": {"this_property": ["Our DFT code, r²SCAN+rVV10 single point with band energies, 3 runs (9 atoms, 36 k-points): from 15 s (bands at 1 k-point) to 24 s (bands at 33 k-points) on 4 vCPUs (Intel Xeon), summing to 57 s.", "Our DFT code, r²SCAN+rVV10 single point with band energies, 4 runs (9 atoms, 36 k-points): from 15 s (bands at 191 k-points) to 28 s (bands at 320 k-points) on 16 vCPUs (Intel Xeon), summing to 85 s.", "BoltzTraP2, band interpolation and Boltzmann transport (9 atoms, 6 bands, 464 irreducible k-points): 15 s on 4 vCPUs (AMD EPYC).", "Together these used 27 vCPU-minutes."]}}